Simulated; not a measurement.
{"formula": "Cu2HfTe3", "space_group": "C2/m", "property": "point defect", "of": {"defect": "interstitial Cu"}, "method": {"name": "HSE06 supercell at one k-point, with the atoms held where r²SCAN left them after a search in PBEsol, and corrected for its size", "program": "VASP 6.6.1, with our DFT code for the band gap and the permittivities, and pydefect 0.10.1 for the correction", "known_error": "This sort of defect wasn't checked systematically, but donors' levels deeper than 0.1 eV were 0.3 eV from measured ones on average, and anion vacancies' 0.5 eV."}, "notes": ["Where Cu has a partly filled d or f shell, its levels are less sure, since its structures and spins come from semilocal functionals, and a hybrid too can misplace such a shell.", "Only its likeliest places were calculated, so a lower one may have been missed. Only the nearest neighbours are listed, so longer bonds may be left out.", "A shallow level's depth isn't the hybrid's own, since the model takes its mass and permittivity from the study in r²SCAN.", "The remaining notes are on the crystal's structure and ground state.", "The ground state's two gaps alone don't show whether spin–orbit coupling has inverted the bands.", "r²SCAN puts Cu's and Ag's filled d levels too high, so such a compound's gap is typically 0.6 to 1.1 eV too narrow, and can close."], "caution": "Some of these results are doubtful; see the notes after them.", "values": {"host_band_gap_eV": 0.55, "stable_charges": [1, 0], "transition_levels": [{"charges": "+1/0", "above_valence_band_eV": 0.49, "below_conduction_band_eV": 0.06, "kind": "shallow donor"}]}, "structure": {"cell": {"a": 20.421, "b": 4.079, "c": 7.314, "beta": 98.89}, "sites": [["Cu", "4i", 0.0487, 0, 0.1492], ["Cu", "4i", 0.2859, 0, 0.5752], ["Hf", "4i", 0.3535, 0, 0.9469], ["Te", "4i", 0.0807, 0, 0.8226], ["Te", "4i", 0.2496, 0, 0.2176], ["Te", "4i", 0.4152, 0, 0.6389]], "relaxed_in": "r²SCAN", "starting_structure": "a measured one from the Crystallography Open Database"}, "ground_state": {"method": "r²SCAN", "program": "our DFT code", "energy_above_hull_meV_per_atom": 0, "magnetic_order": "none"}, "notes_on_the_results": {"notes": ["Charges from +3 to −1 were calculated, in a supercell of 48 atoms whose images lie 11.0 Å apart. There, at one mean-value k-point, away from Γ, VASP relaxed ten defect structures with PBEsol, and then, with r²SCAN, the best at each charge that the defect held. A relaxation stops, often at its first step in the second functional, once it is predicted to gain under 4 meV more in the first or 8 meV in the second, and that gain is counted. One that runs out of steps may have up to 50 meV left. The size correction (after Kumagai and Oba) uses a static permittivity of 11 to 22 by axis, from our DFT code's perturbation theory with r²SCAN. That functional gives this crystal a direct gap of only 0.42 eV, so the permittivity is a rough one, from a coarse k-mesh that avoids the points of high symmetry.", "VASP then ran HSE06 on two of the defect's structures and on the perfect cell, with the atoms held. Those are the states that were stable in r²SCAN or might become so, with any other spin that lay lowest in PBEsol but that neither of the two could hold, and the hybrid hasn't tested any other charge. The valence-band top is the perfect cell's highest level, moved by r²SCAN's step from its k-point to the true top, and the gap of 0.5 eV is HSE06's by our DFT code. These values leave out spin–orbit coupling, which narrows the ground state's gap by 0.10 eV.", "As the Fermi level rises through the gap, the defect's charge goes from +1 to 0. (+1/0) is shallow: no deeper state of its electron was found, and a hydrogen-like model with a calculated band mass of 0.93 free-electron masses binds it by roughly 0.057 eV. No negative state was found to be stable in the gap.", "Counting from the valence-band top, the study from r²SCAN's energies, in the same gap, has (+1/0) shallow, about 0.057 eV from the conduction-band bottom by a hydrogen-like model.", "At a charge of +1, it has 5 Te at 2.67 to 3.15 Å and 2 Cu at 2.75 to 2.90 Å."]}, "run_times": {"this_property": ["Our DFT code, r²SCAN single point (12 atoms, 36 k-points): 8 s on 4 vCPUs (AMD EPYC 9R45).", "Our DFT code, HSE06 single point with band energies, 3 runs (12 atoms, 64 k-points): from 3.5 min (bands at 3 k-points) to 6.2 min (bands at 10 k-points) on 16 vCPUs (AMD EPYC), summing to 15 min.", "Our DFT code, HSE06 single point (12 atoms, 64 k-points): 3.0 min on 16 vCPUs (AMD EPYC).", "Our DFT code, r²SCAN single point with band energies (12 atoms, 80 k-points, bands at 4 k-points): 13 s on 4 vCPUs (Intel Xeon 6975P-C).", "Our DFT code, r²SCAN DFPT permittivity and Born charges with their ground state (12 atoms, 36 k-points): 3.2 min on 16 vCPUs (AMD EPYC).", "Our DFT code, r²SCAN DFPT Γ-point phonons with their ground state (12 atoms, 36 k-points): 29 min on 16 vCPUs (Intel Xeon).", "pydefect, finite-size charge corrections, 11 runs: 2 to 3 s each on 4 vCPUs (AMD EPYC), summing to 31 s.", "Its runs, timed or not, include those on the perfect crystal, and the semilocal search for the defect's structures."]}}